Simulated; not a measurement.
{"formula": "BaRh3In2", "space_group": "P6/mmm", "property": "Bader charges", "method": {"name": "r²SCAN, with Bader's analysis of the density", "program": "our DFT code", "known_error": "In our tests on over 100 crystals, our DFT code's and VASP's mean charges of an element differed by 0.01 e in the median, and by about 0.3 e at most, in perchlorates, where our DFT code's match a calculation with all the electrons."}, "notes": ["A Bader charge is not an oxidation state: in a salt it's usually smaller, and in an alloy it also counts how the atoms share the space.", "Our own script averages the atoms' charges, and gives any maximum of the density on a bond between two like atoms of a non-metal or metalloid to those atoms.", "Electrons between the atoms, as in an electride, count as an atom's unless the density has a maximum there."], "structure": {"cell": {"a": 5.941, "c": 4.124}, "sites": [["Ba", "1a", 0, 0, 0], ["Rh", "3g", 0.5, 0, 0.5], ["In", "2c", "1/3", "2/3", 0]], "relaxed_in": "r²SCAN", "starting_structure": "a calculated one from the Alexandria database"}, "values": {"mean_charges_e": {"Ba": 1.25, "Rh": -0.69, "In": 0.41}, "mean_basin_volumes_Å3": {"Ba": 25.3, "Rh": 21.8, "In": 17.7}}, "ground_state": {"method": "r²SCAN", "program": "our DFT code", "energy_above_hull_meV_per_atom": 10, "magnetic_order": "none"}, "run_times": {"this_property": ["Our DFT code, r²SCAN single point with Bader charges (6 atoms, 972 k-points): 19 s on 4 vCPUs (AMD EPYC)."]}}